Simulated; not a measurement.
{"formula": "Ba6PTe2Br3", "space_group": "C2/m", "property": "Bader charges", "method": {"name": "r²SCAN+rVV10, with Bader's analysis of the density", "program": "our DFT code", "known_error": "In our tests on over 100 crystals, our DFT code's and VASP's mean charges of an element differed by 0.01 e in the median, and by about 0.3 e at most, in perchlorates, where our DFT code's match a calculation with all the electrons."}, "notes": ["A Bader charge is not an oxidation state: in a salt it's usually smaller, and in an alloy it also counts how the atoms share the space.", "Our own script averages the atoms' charges, and gives any maximum of the density on a bond between two like atoms of a non-metal or metalloid to those atoms.", "Electrons between the atoms, as in an electride, count as an atom's unless the density has a maximum there.", "The values leave out spin–orbit coupling."], "values": {"mean_charges_e": {"Ba": 1.3, "P": -2.0, "Te": -1.49, "Br": -0.93}, "mean_basin_volumes_Å3": {"Ba": 30.5, "P": 43.9, "Te": 52.9, "Br": 41.7}}, "structure": {"cell": {"a": 8.362, "b": 14.446, "c": 8.076, "beta": 110.15}, "sites": [["Ba", "4i", 0.2311, 0, 0.7603], ["Ba", "8j", 0.2351, 0.1561, 0.2381], ["P", "2a", 0, 0, 0], ["Te", "4g", 0, 0.3339, 0], ["Br", "2d", 0, 0.5, 0.5], ["Br", "4h", 0, 0.1727, 0.5]], "relaxed_in": "r²SCAN+rVV10", "starting_structure": "a calculated one from the Alexandria database"}, "ground_state": {"method": "r²SCAN+rVV10", "program": "our DFT code", "energy_above_hull_meV_per_atom": 10, "magnetic_order": "none"}, "run_times": {"this_property": ["Our DFT code, r²SCAN+rVV10 single point with Bader charges (12 atoms, 6×6×6 k-mesh): 22 s on 16 vCPUs (Intel Xeon)."]}}